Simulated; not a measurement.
{"formula": "LiScPdSn", "space_group": "F-43m", "property": "effective masses", "method": {"name": "r²SCAN without spin–orbit coupling or phonons, as the bare bands' conductivity masses, averaged over each edge's carriers at 300 K", "program": "The DFT code and BoltzTraP2 26.3.1", "known_error": "In our tests against HSE06 with spin–orbit coupling, r²SCAN's mean masses were 8% off for the electrons of 12 semiconductors and 13% off for the holes of nine, which were mostly too light."}, "notes": ["The distance to the next band is the least at one k-point, among the states within 0.1 eV of the edge.", "Coordinates of k are in the reciprocal axes of the conventional cell.", "The remaining notes are on the crystal's structure and ground state.", "In an intermetallic compound, boride, carbide or silicide of a transition metal, the gap in r²SCAN can be too wide as well as too narrow."], "caution": "Some of these results are doubtful; see the notes after them.", "structure": {"cell": {"a": 6.494}, "sites": [["Li", "4a", 0, 0, 0], ["Sc", "4c", 0.25, 0.25, 0.25], ["Pd", "4b", 0.5, 0.5, 0.5], ["Sn", "4d", 0.75, 0.75, 0.75]], "relaxed_in": "r²SCAN", "starting_structure": "a calculated one from the Open Quantum Materials Database"}, "values": {"electron_mass_mₑ": 0.91, "electron_density_of_states_mass_mₑ": 4.6, "effective_density_of_conduction_states_at_300_K_per_cm3": 2.5e+20, "conduction_bottom_at": "X", "distance_to_the_next_conduction_band_eV": 1.07, "hole_mass_mₑ": 0.37, "hole_density_of_states_mass_mₑ": 2.0, "effective_density_of_valence_states_at_300_K_per_cm3": 7.2e+19, "valence_top_at": "near k = (0.23, 0.23, 0)", "distance_to_the_next_valence_band_eV": 0.2}, "ground_state": {"method": "r²SCAN", "program": "dft", "energy_above_hull_meV_per_atom": 0, "magnetic_order": "none"}, "notes_on_the_results": {"notes": ["HSE06 puts the conduction bottom near k = (0.67, 0, 0), so the electrons' masses may differ from these."]}, "run_times": {"this_property": ["r²SCAN single point with band energies, 7 runs (4 atoms, 7×7×7 k-mesh): from 3 s (bands at 35 k-points) to 11 s (bands at 320 k-points) on 4 vCPUs, summing to 46 s.", "BoltzTraP2, band interpolation and Boltzmann transport (4 atoms, 4 bands, 632 irreducible k-points): 33 s on 4 vCPUs (Intel Xeon).", "Together these used 5.3 vCPU-minutes."]}}